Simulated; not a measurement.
{"formula": "VO2F", "space_group": "P1", "property": "electric field gradients and quadrupole couplings", "method": {"name": "r²SCAN", "program": "dft", "known_error": "In our tests on 74 crystals, 83 quadrupole couplings of various elements lay typically 10% from the measured ones, and within 25% four times in five, though small ones can be far off."}, "notes": ["The gradients are for atoms at rest. Vzz is the tensor's principal value of largest size. A coupling is the size of eQVzz/h, for the isotope's tabulated quadrupole moment Q (Stone, IAEA, INDC(NDS)-0833, 2021). A site's number counts its element's sites in the structure's order.", "The remaining notes are on the crystal's structure and ground state.", "In our tests on thirteen oxides of pentavalent V, the gap in r²SCAN was from 13% narrower than the measured one to 30% wider, and more often wider."], "caution": "Some of these results are doubtful; see the notes after them.", "values": {"sites": {"V1": {"Vzz_1e21_V_per_m2": -7.63, "asymmetry": 0.75, "Vzz_axis": "at 16° to its shortest bond (to O)", "isotope": "51V", "quadrupole_coupling_size_MHz": 9.59, "highest_NQR_line_MHz": 1.93}, "V2": {"Vzz_1e21_V_per_m2": -4.94, "asymmetry": 0.83, "Vzz_axis": "at 36° to its shortest bond (to O)", "isotope": "51V", "quadrupole_coupling_size_MHz": 6.21, "highest_NQR_line_MHz": 1.23}, "V3": {"Vzz_1e21_V_per_m2": -5.31, "asymmetry": 0.3, "Vzz_axis": "at 34° to its shortest bond (to O)", "isotope": "51V", "quadrupole_coupling_size_MHz": 6.67, "highest_NQR_line_MHz": 1.42}, "V4": {"Vzz_1e21_V_per_m2": -7.12, "asymmetry": 0.16, "Vzz_axis": "towards a neighbouring O", "isotope": "51V", "quadrupole_coupling_size_MHz": 8.95, "highest_NQR_line_MHz": 1.91}, "V5": {"Vzz_1e21_V_per_m2": -6.85, "asymmetry": 0.9, "Vzz_axis": "at 23° to its shortest bond (to O)", "isotope": "51V", "quadrupole_coupling_size_MHz": 8.61, "highest_NQR_line_MHz": 1.69}, "V6": {"Vzz_1e21_V_per_m2": -6.47, "asymmetry": 0.29, "Vzz_axis": "towards a neighbouring O", "isotope": "51V", "quadrupole_coupling_size_MHz": 8.14, "highest_NQR_line_MHz": 1.73}, "O1": {"Vzz_1e21_V_per_m2": -3.95, "asymmetry": 0.48, "isotope": "17O", "quadrupole_coupling_size_MHz": 2.45, "highest_NQR_line_MHz": 0.705}, "O2": {"Vzz_1e21_V_per_m2": -5.58, "asymmetry": 0.22, "isotope": "17O", "quadrupole_coupling_size_MHz": 3.45, "highest_NQR_line_MHz": 1.03}, "O3": {"Vzz_1e21_V_per_m2": -3.0, "asymmetry": 0.79, "isotope": "17O", "quadrupole_coupling_size_MHz": 1.86, "highest_NQR_line_MHz": 0.509}, "O4": {"Vzz_1e21_V_per_m2": -4.35, "asymmetry": 0.29, "isotope": "17O", "quadrupole_coupling_size_MHz": 2.69, "highest_NQR_line_MHz": 0.795}, "O5": {"Vzz_1e21_V_per_m2": -3.24, "asymmetry": 0.42, "isotope": "17O", "quadrupole_coupling_size_MHz": 2.0, "highest_NQR_line_MHz": 0.582}, "O6": {"Vzz_1e21_V_per_m2": -2.35, "asymmetry": 0.83, "isotope": "17O", "quadrupole_coupling_size_MHz": 1.46, "highest_NQR_line_MHz": 0.396}, "O7": {"Vzz_1e21_V_per_m2": -5.42, "asymmetry": 0.22, "isotope": "17O", "quadrupole_coupling_size_MHz": 3.35, "highest_NQR_line_MHz": 0.996}, "O8": {"Vzz_1e21_V_per_m2": -5.03, "asymmetry": 0.52, "isotope": "17O", "quadrupole_coupling_size_MHz": 3.12, "highest_NQR_line_MHz": 0.891}, "O9": {"Vzz_1e21_V_per_m2": -4.87, "asymmetry": 0.5, "isotope": "17O", "quadrupole_coupling_size_MHz": 3.01, "highest_NQR_line_MHz": 0.866}, "O10": {"Vzz_1e21_V_per_m2": -4.24, "asymmetry": 0.64, "isotope": "17O", "quadrupole_coupling_size_MHz": 2.62, "highest_NQR_line_MHz": 0.737}, "O11": {"Vzz_1e21_V_per_m2": -2.75, "asymmetry": 0.74, "isotope": "17O", "quadrupole_coupling_size_MHz": 1.7, "highest_NQR_line_MHz": 0.471}, "O12": {"Vzz_1e21_V_per_m2": -3.07, "asymmetry": 0.44, "isotope": "17O", "quadrupole_coupling_size_MHz": 1.9, "highest_NQR_line_MHz": 0.551}, "F1": {"Vzz_1e21_V_per_m2": 12.6, "asymmetry": 0.25}, "F2": {"Vzz_1e21_V_per_m2": 13.0, "asymmetry": 0.17}, "F3": {"Vzz_1e21_V_per_m2": 10.8, "asymmetry": 0.11}, "F4": {"Vzz_1e21_V_per_m2": 12.7, "asymmetry": 0.22}, "F5": {"Vzz_1e21_V_per_m2": 11.8, "asymmetry": 0.2}, "F6": {"Vzz_1e21_V_per_m2": 12.8, "asymmetry": 0.24}}}, "structure": {"cell": {"a": 5.137, "b": 5.143, "c": 12.769, "alpha": 88.76, "beta": 89.17, "gamma": 60.6}, "sites": [["V", "1a", 0, 0, 0], ["V", "1a", 0.0314, 0.0326, 0.5037], ["V", "1a", 0.3372, 0.3879, 0.3372], ["V", "1a", 0.4134, 0.2498, 0.8334], ["V", "1a", 0.6733, 0.647, 0.1718], ["V", "1a", 0.7778, 0.6146, 0.6718], ["O", "1a", 0.0635, 0.5544, 0.2547], ["O", "1a", 0.0453, 0.4153, 0.7578], ["O", "1a", 0.1458, 0.2092, 0.4223], ["O", "1a", 0.2818, 0.6434, 0.4219], ["O", "1a", 0.303, 0.0918, 0.9234], ["O", "1a", 0.3949, 0.7494, 0.0933], ["O", "1a", 0.6096, 0.9781, 0.7515], ["O", "1a", 0.6373, 0.412, 0.2567], ["O", "1a", 0.7378, 0.2211, 0.9146], ["O", "1a", 0.8139, 0.2956, 0.5894], ["O", "1a", 0.8222, 0.8987, 0.0833], ["O", "1a", 0.9417, 0.7318, 0.5882], ["F", "1a", 0.1602, 0.6632, 0.9224], ["F", "1a", 0.3691, 0.8743, 0.5872], ["F", "1a", 0.4701, 0.5533, 0.7527], ["F", "1a", 0.4961, 0.9762, 0.2552], ["F", "1a", 0.72, 0.0645, 0.4226], ["F", "1a", 0.9637, 0.3276, 0.0855]], "relaxed_in": "r²SCAN", "starting_structure": "a calculated one from the Materials Project"}, "ground_state": {"method": "r²SCAN", "program": "dft", "energy_above_hull_meV_per_atom": 23, "magnetic_order": "none"}, "notes_on_the_results": {"notes": ["By Löwdin's projections, V1's d orbitals hold 3.13 electrons, and dxy + dx²−y² − (dxz + dyz)/2 − dz² is −0.25, with z along the axis of Vzz; V4's d orbitals hold 3.16 electrons, and dxy + dx²−y² − (dxz + dyz)/2 − dz² is −0.17, with z along the axis of Vzz; V5's d orbitals hold 3.13 electrons, and dxy + dx²−y² − (dxz + dyz)/2 − dz² is −0.26, with z along the axis of Vzz. These counts move charge from anions to cations, so they compare only between sites with like neighbours, and to about 0.03 electron. A positive imbalance makes Vzz more positive, but uneven p orbitals, which aren't counted, often outweigh it.", "Where the asymmetry is near 1, Vzz's sign and axis say little.", "The remaining notes are on the crystal's structure and ground state.", "Another structure of this formula, one from the Materials Project in space group Cc, lies 19 meV per atom below the crystal."]}, "run_times": {"this_property": ["r²SCAN single point with electric field gradients (24 atoms, 140 k-points): 20 s on 16 vCPUs (AMD EPYC).", "r²SCAN single point (24 atoms, 140 k-points): 58 s on 16 vCPUs (Intel Xeon).", "Together these used 21 vCPU-minutes."]}}